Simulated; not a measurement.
{"formula": "BaCaOsO6", "space_group": "P312", "property": "band gap", "method": {"name": "HSE06, without phonons or spin–orbit coupling, but for the values that name the coupling", "program": "dft", "known_error": "In our tests on 13 compounds of Ru, Rh or Os without moments, to which it gave under 2.3 eV, HSE06's gap was always wider than the measured one, by 0.35 eV on average."}, "notes": ["The change that spin–orbit coupling makes to the gap is from HSE06 made self-consistent with it."], "values": {"band_gap_eV": 2.46, "gap_type": "direct", "valence_top_at": "Γ", "conduction_bottom_at": "Γ", "least_direct_gap_eV": 2.46, "band_gap_with_spin_orbit_eV": 2.38, "least_direct_gap_with_spin_orbit_eV": 2.38}, "structure": {"cell": {"a": 5.621, "c": 5.424}, "sites": [["Ba", "1a", 0, 0, 0], ["Ca", "1d", "1/3", "2/3", 0.5], ["Os", "1f", "2/3", "1/3", 0.5], ["O", "6l", 0.4052, 0.0576, 0.6966]], "relaxed_in": "r²SCAN", "starting_structure": "a calculated one from the Alexandria database"}, "ground_state": {"method": "r²SCAN", "program": "dft", "energy_above_hull_meV_per_atom": 37, "band_gap_eV": 1.55, "band_gap_with_spin_orbit_eV": 1.49, "magnetic_order": "none"}, "run_times": {"this_property": ["HSE06 single point with band energies (9 atoms, 80 k-points, bands at 2 k-points): 13 s on 16 vCPUs (AMD EPYC).", "HSE06 single point (9 atoms, 3×3×3 k-mesh): 9 s on 16 vCPUs (AMD EPYC).", "HSE06+SOC single point (9 atoms, 3×3×3 k-mesh): 27 s on 16 vCPUs (AMD EPYC).", "Together these used 13 vCPU-minutes."]}}